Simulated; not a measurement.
{"material": "amorphous SiO₂/largely crystalline HfO₂ with an oxide layer of 75% Ca and 25% In", "family": "dipole layers between amorphous silica and largely crystalline hafnia", "design": {"dopant": "In", "codopant": "Ca", "share": 75}, "added_cations_1e14_per_cm2": {"Ca": 5.44, "In": 1.81}, "method": "Learned potentials made this structure. NEP89 quenched the two films, and PET-MAD relaxed them, and then, with every mass set to 25 u, melted the middle of the stack at 5000 K, held it at 3200 K for 4.5 ps, cooled it to 1400 K in 9 ps and then to 100 K, and relaxed it. r²SCAN at 500 eV (PAW, Γ point, dipole correction) then relaxed it for up to 12 steps, towards 0.12 eV/Å. Atoms tagged 0 stayed where the potentials put them, and those tagged 2 moved as one body. The undoped stacks' and crystalline oxides' values were calculated beforehand in the DFT code, with the same PAW files. A threshold shift is the vacuum step of a blank, which is the same stack with a layer of HfO₂, less this stack's.", "check_against_measurements": "This method missed its check: for six elements, differences between mean shifts were 0.32 V off, where 0.25 was allowed and predicting no change gives 0.44. That supports a large change's direction, and not its size. The other quantities are unchecked. No measured shift was compared for Ca. No measured shift was compared for In.", "limits": "There is no silicon channel, gate metal or fixed charge, and the layer was put at the interface by hand. The potentials have no explicit long-range electrostatics. PET-MAD's energies favour large dipoles more than r²SCAN's do, so it probably exaggerates differences between layers. The slab's free faces can set its gap. The melt's height is fixed by an assumed volume for each oxide, which the added thickness mostly repeats.", "note": "This is one small glass. Its step scatters from glass to glass by 0.6 to 1.2 V, depending on the layer, so only the mean of many is a prediction. A state's shares are as the DFT code divides it among the atoms, and another division would give other shares.", "zero_of_the_shifts": "The blank only adds HfO₂ to HfO₂, which should shift nothing, yet its vacuum step lies 0.26 ± 0.05 V from that of the stack with no layer, for an unknown cause. So the zero of these shifts is unsure by about that much, and those from the blank were mostly more negative than the measured ones.", "threshold_shift_of_all_cells_V": {"mean": -0.703, "standard_error": 0.071, "cells": 127, "mean_from_the_stack_with_no_layer": -0.442}, "r2SCAN": {"vacuum_step_hafnia_less_silica_eV": 0.035, "slab_gap_eV": 3.111, "highest_filled_state_shares": {"O": 0.95, "Si": 0.0, "Hf": 0.05, "Ca": 0.0, "In": 0.0}, "lowest_empty_state_shares": {"O": 0.5, "Si": 0.02, "Hf": 0.06, "Ca": 0.03, "In": 0.38}, "threshold_shift_V": -1.675, "largest_force_left_eV_per_angstrom": 0.207, "dopants": {"Ca": {"effective_coordination_number": 4.59, "oxygen_bond_angstrom": 2.365, "share_of_its_oxygens_on_Si": 0.58, "share_of_its_oxygens_on_Hf": 0.58}, "In": {"effective_coordination_number": 4.72, "oxygen_bond_angstrom": 2.131, "share_of_its_oxygens_on_Si": 0.1, "share_of_its_oxygens_on_Hf": 0.9}}, "Si_O_Si_bridges": 40, "oxygens_on_one_Si": 16, "O_O_bonds": 0}, "HSE06_on_that_structure": {"vacuum_step_hafnia_less_silica_eV": -0.014, "slab_gap_eV": 4.188}, "structure_from_the_learned_potentials": {"cell_angstrom": [10.5, 10.5, 29.0], "elements": "O O Si O Si O Si O O O O Si O Si O O Si O O O O O O Si O O O O Si O O O Si Si Si O O Si O O Si O Si O O Si Si O O Si O Si Si O Si Si O O O O O O O O O O O Si O O Si Si O O Hf Hf O O O Hf Hf O O O O Hf Hf O Hf O Hf Hf O O O O O O O Hf Hf O O O O O O O O O Hf Hf O O O Hf Hf O O Hf O Hf O O O O Hf O Hf Hf O Hf Hf O O O O O Hf O Hf O O O O O Ca O In Ca Ca O Ca O O Ca Ca O In O O", "tags": "00001100111011010101000000110000100001011011001110101111010001100100101011122122111212212221211121221111211112211212122221222111222112221212122111111111111111111", "positions_angstrom": [[2.664, 7.051, 7.689], [5.564, 3.476, 8.161], [6.219, 0.589, 7.191], [2.446, 10.055, 9.101], [5.338, 4.013, 12.005], [7.109, 10.146, 10.416], [6.163, 3.412, 6.66], [1.375, 8.033, 5.656], [1.376, 0.083, 15.952], [6.865, 6.595, 10.249], [9.455, 8.243, 12.263], [8.824, 4.387, 7.478], [6.928, 3.676, 12.1], [8.412, 2.945, 12.091], [7.292, 1.156, 8.303], [0.728, 6.248, 11.564], [5.41, 6.345, 6.167], [4.147, 7.099, 10.064], [6.736, 7.254, 5.857], [9.685, 0.004, 9.595], [0.376, 8.959, 7.908], [8.032, 5.595, 8.158], [9.531, 3.603, 8.718], [0.558, 3.048, 8.74], [3.46, 4.846, 8.739], [6.916, 9.828, 6.456], [4.447, 3.357, 13.149], [4.826, 0.235, 11.911], [0.179, 8.973, 6.31], [4.008, 6.889, 5.473], [3.392, 2.081, 8.761], [5.607, 4.732, 5.843], [0.407, 4.982, 12.626], [7.649, 8.38, 6.648], [3.836, 6.4, 8.616], [9.908, 4.815, 6.338], [5.872, 1.86, 6.194], [1.759, 0.209, 14.363], [5.21, 6.528, 7.765], [0.908, 8.71, 10.538], [8.415, 5.154, 16.953], [7.77, 8.082, 8.258], [5.503, 6.898, 11.013], [9.45, 7.026, 9.896], [9.162, 8.438, 6.01], [3.307, 0.58, 8.138], [8.045, 6.817, 9.18], [1.371, 3.594, 15.996], [7.923, 6.641, 16.503], [0.934, 4.253, 6.232], [1.703, 4.062, 12.885], [4.21, 3.451, 9.024], [8.142, 0.712, 9.716], [4.659, 8.481, 17.67], [0.654, 9.745, 9.269], [6.206, 9.914, 11.776], [0.987, 2.714, 5.61], [4.612, 3.449, 10.616], [1.383, 4.032, 7.762], [1.86, 5.415, 5.599], [4.829, 0.07, 7.887], [1.152, 2.87, 10.19], [8.378, 1.948, 10.776], [2.594, 0.757, 6.683], [7.766, 3.491, 6.679], [0.078, 5.779, 13.974], [0.278, 0.039, 5.803], [2.464, 6.873, 6.069], [7.216, 10.052, 13.012], [0.528, 1.597, 7.992], [10.341, 7.55, 11.136], [1.073, 1.298, 6.462], [3.288, 5.856, 14.845], [10.015, 3.267, 19.736], [9.14, 9.875, 13.633], [2.331, 8.651, 23.107], [0.861, 8.654, 21.713], [4.362, 3.288, 15.904], [8.832, 8.662, 21.506], [2.333, 1.649, 23.106], [5.91, 10.297, 17.723], [9.724, 1.914, 17.386], [6.74, 2.368, 15.907], [1.186, 10.402, 23.527], [1.847, 4.861, 18.653], [2.332, 5.147, 23.104], [10.249, 3.4, 21.991], [1.745, 1.939, 18.478], [7.586, 5.153, 23.091], [3.63, 6.9, 23.476], [4.995, 6.902, 22.001], [2.887, 3.881, 14.745], [3.629, 10.4, 23.482], [6.984, 1.578, 18.503], [8.593, 2.097, 13.472], [2.345, 10.055, 18.97], [8.832, 1.652, 21.509], [4.938, 6.904, 19.929], [0.864, 5.15, 21.708], [4.993, 10.401, 22.003], [0.635, 3.514, 17.823], [7.377, 4.346, 17.883], [2.381, 7.061, 19.591], [9.992, 6.983, 19.916], [3.578, 8.655, 21.521], [8.678, 4.286, 15.58], [9.934, 5.311, 17.613], [4.452, 3.342, 19.666], [2.051, 7.271, 16.897], [6.107, 8.653, 21.707], [4.996, 3.4, 22.0], [5.655, 3.213, 17.454], [4.705, 5.203, 17.726], [6.11, 1.65, 21.714], [4.528, 1.423, 17.732], [10.251, 6.902, 21.989], [3.457, 1.44, 19.364], [8.882, 6.905, 23.459], [6.439, 10.399, 23.525], [7.584, 8.653, 23.092], [8.835, 5.154, 21.506], [0.741, 0.053, 17.873], [1.185, 3.402, 23.527], [8.881, 10.404, 23.469], [3.582, 1.648, 21.52], [10.453, 8.668, 17.667], [3.674, 8.564, 19.417], [10.026, 0.217, 19.6], [7.587, 1.65, 23.097], [10.247, 10.404, 21.994], [3.63, 3.397, 23.476], [8.59, 2.192, 15.528], [8.804, 1.75, 19.347], [6.11, 5.153, 21.706], [6.44, 3.405, 23.522], [1.188, 6.899, 23.522], [4.792, 10.328, 19.85], [8.88, 3.403, 23.462], [0.731, 6.812, 18.409], [3.581, 5.148, 21.52], [3.645, 5.29, 19.43], [0.863, 1.653, 21.712], [6.441, 6.903, 23.52], [7.496, 9.163, 18.28], [9.439, 8.261, 14.802], [5.572, 8.323, 11.772], [2.612, 2.378, 11.77], [0.39, 0.318, 13.439], [4.011, 6.782, 16.538], [5.09, 1.301, 14.554], [1.312, 7.472, 14.824], [2.715, 1.503, 14.044], [8.521, 6.27, 14.211], [2.447, 9.304, 13.812], [5.236, 5.662, 12.01], [7.8, 7.531, 19.76], [3.217, 9.107, 11.717], [8.777, 0.163, 15.491], [8.589, 8.749, 16.618], [5.938, 10.181, 15.865], [9.523, 4.171, 12.109]]}, "structure_after_r2SCAN": {"cell_angstrom": [10.5, 10.5, 29.0], "elements": "O O Si O Si O Si O O O O Si O Si O O Si O O O O O O Si O O O O Si O O O Si Si Si O O Si O O Si O Si O O Si Si O O Si O Si Si O Si Si O O O O O O O O O O O Si O O Si Si O O Hf Hf O O O Hf Hf O O O O Hf Hf O Hf O Hf Hf O O O O O O O Hf Hf O O O O O O O O O Hf Hf O O O Hf Hf O O Hf O Hf O O O O Hf O Hf Hf O Hf Hf O O O O O Hf O Hf O O O O O Ca O In Ca Ca O Ca O O Ca Ca O In O O", "tags": "00001100111011010101000000110000100001011011001110101111010001100100101011122122111212212221211121221111211112211212122221222111222112221212122111111111111111111", "positions_angstrom": [[2.664, 7.051, 7.689], [5.564, 3.476, 8.161], [6.219, 0.589, 7.191], [2.446, 10.055, 9.101], [5.267, 4.001, 12.016], [7.079, 10.16, 10.388], [6.163, 3.412, 6.66], [1.375, 8.033, 5.656], [1.099, -0.185, 15.674], [6.879, 6.594, 10.263], [9.262, 8.238, 12.055], [8.824, 4.387, 7.478], [6.856, 3.669, 12.09], [8.346, 2.962, 12.011], [7.292, 1.156, 8.303], [0.685, 6.276, 11.563], [5.41, 6.345, 6.167], [4.145, 7.089, 10.06], [6.736, 7.254, 5.857], [9.666, 0.012, 9.584], [0.376, 8.959, 7.908], [8.032, 5.595, 8.158], [9.531, 3.603, 8.718], [0.558, 3.048, 8.74], [3.46, 4.846, 8.739], [6.916, 9.828, 6.456], [4.312, 3.347, 13.101], [4.618, 0.178, 11.629], [0.179, 8.973, 6.31], [4.008, 6.889, 5.473], [3.392, 2.081, 8.761], [5.607, 4.732, 5.843], [0.313, 5.016, 12.605], [7.649, 8.38, 6.648], [3.836, 6.4, 8.616], [9.908, 4.815, 6.338], [5.872, 1.86, 6.194], [1.547, 0.043, 14.116], [5.21, 6.528, 7.765], [0.878, 8.702, 10.505], [8.001, 5.027, 16.661], [7.77, 8.082, 8.258], [5.503, 6.895, 11.017], [9.503, 6.952, 9.791], [9.162, 8.438, 6.01], [3.307, 0.58, 8.138], [8.047, 6.813, 9.173], [0.953, 3.391, 15.712], [7.433, 6.496, 16.238], [0.934, 4.253, 6.232], [1.56, 4.021, 12.79], [4.21, 3.451, 9.024], [8.125, 0.718, 9.698], [4.448, 8.329, 17.463], [0.636, 9.759, 9.262], [6.052, 9.954, 11.664], [0.987, 2.714, 5.61], [4.612, 3.449, 10.597], [1.383, 4.032, 7.762], [1.86, 5.415, 5.599], [4.829, 0.07, 7.887], [1.149, 2.847, 10.176], [8.331, 2.008, 10.674], [2.594, 0.757, 6.683], [7.766, 3.491, 6.679], [-0.052, 5.809, 13.949], [0.278, 0.039, 5.803], [2.464, 6.873, 6.069], [6.944, 10.215, 12.963], [0.528, 1.597, 7.992], [10.294, 7.543, 11.07], [1.073, 1.298, 6.462], [2.932, 5.772, 14.844], [9.589, 3.075, 19.441], [8.904, 9.831, 13.436], [1.795, 8.408, 22.766], [0.324, 8.411, 21.372], [4.001, 3.067, 15.751], [8.295, 8.419, 21.165], [1.797, 1.406, 22.765], [5.588, 10.082, 17.656], [9.274, 1.804, 17.129], [6.393, 2.152, 15.706], [0.649, 10.159, 23.186], [1.42, 4.73, 18.239], [1.796, 4.904, 22.763], [9.712, 3.157, 21.65], [1.325, 1.748, 18.11], [7.049, 4.91, 22.75], [3.094, 6.657, 23.136], [4.459, 6.658, 21.66], [2.566, 3.809, 14.657], [3.093, 10.157, 23.141], [6.511, 1.448, 18.348], [8.554, 2.015, 13.301], [1.832, 9.873, 18.667], [8.296, 1.408, 21.168], [4.396, 6.682, 19.575], [0.328, 4.907, 21.367], [4.457, 10.158, 21.662], [0.21, 3.333, 17.543], [7.016, 4.162, 17.597], [1.798, 6.78, 19.557], [9.447, 6.771, 19.561], [3.041, 8.412, 21.18], [8.275, 4.185, 15.272], [9.531, 5.172, 17.28], [3.977, 3.091, 19.321], [2.042, 7.356, 17.121], [5.571, 8.41, 21.366], [4.46, 3.157, 21.659], [5.275, 3.024, 17.288], [4.373, 4.972, 17.513], [5.573, 1.406, 21.373], [4.153, 1.123, 17.387], [9.714, 6.659, 21.648], [3.008, 1.182, 19.0], [8.346, 6.662, 23.118], [5.903, 10.156, 23.184], [7.048, 8.41, 22.751], [8.299, 4.91, 21.165], [0.261, -0.169, 17.543], [0.649, 3.158, 23.186], [8.344, 10.161, 23.128], [3.045, 1.405, 21.179], [10.095, 8.397, 17.191], [3.057, 8.268, 18.991], [9.572, 0.006, 19.233], [7.051, 1.407, 22.756], [9.711, 10.161, 21.653], [3.093, 3.154, 23.135], [8.246, 2.093, 15.316], [8.374, 1.563, 19.066], [5.573, 4.91, 21.365], [5.904, 3.162, 23.181], [0.651, 6.656, 23.181], [4.28, 10.049, 19.511], [8.344, 3.16, 23.121], [0.29, 6.627, 18.21], [3.045, 4.904, 21.179], [3.164, 5.073, 19.13], [0.327, 1.41, 21.371], [5.905, 6.66, 23.179], [7.231, 9.067, 18.209], [8.971, 8.17, 14.554], [5.558, 8.322, 11.752], [2.616, 2.306, 11.709], [0.216, 0.12, 13.159], [3.905, 6.656, 16.376], [4.757, 1.068, 14.582], [0.986, 7.63, 15.01], [2.5, 1.344, 13.855], [8.299, 6.129, 13.94], [2.298, 9.15, 13.652], [5.218, 5.663, 12.016], [7.247, 7.26, 19.455], [3.097, 8.975, 11.595], [8.676, 0.09, 15.298], [7.964, 8.676, 16.297], [5.958, 9.814, 15.786], [9.404, 4.236, 12.065]]}, "run_times": ["melt and quench of 2 cells with the learned potential PET-MAD, 64 runs (161 atoms): 2,178 to 7,550 s each on 4 vCPUs (AMD EPYC, Intel Xeon).", "r²SCAN relaxation, 127 runs (161 atoms): 115 to 838 s each on 16 vCPUs (AMD EPYC, Intel Xeon).", "HSE06 single point, 4 runs (161 atoms): 594 to 730 s each on 16 vCPUs (AMD EPYC)."]}